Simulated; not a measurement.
{"formula": "RbAgI2", "space_group": "Cmcm", "property": "Bader charges", "method": {"name": "r²SCAN+rVV10, with Bader's analysis of the density", "program": "our DFT code", "known_error": "In our tests on over 100 crystals, our DFT code's and VASP's mean charges of an element differed by 0.01 e in the median, and by about 0.3 e at most, in perchlorates, where our DFT code's match a calculation with all the electrons."}, "notes": ["Sites are numbered by element in the order of the structure's list, and are given only where an element's atoms differ by 0.05 e or more.", "A Bader charge is not an oxidation state: in a salt it's usually smaller, and in an alloy it also counts how the atoms share the space.", "Our own script averages the atoms' charges, and gives any maximum of the density on a bond between two like atoms of a non-metal or metalloid to those atoms.", "The values leave out spin–orbit coupling.", "The remaining notes are on the crystal's structure and ground state.", "r²SCAN+rVV10 puts Cu's and Ag's filled d levels too high, so such a compound's gap is typically 1 to 2 eV too narrow, and can close.", "With spin–orbit coupling a gap in r²SCAN+rVV10 is usually too narrow, so it needn't be nearer the real one than the gap without."], "values": {"mean_charges_e": {"Rb": 0.84, "Ag": 0.32, "I": -0.58}, "charges_of_unlike_sites_e": {"I1": -0.61, "I2": -0.54}, "mean_basin_volumes_Å3": {"Rb": 30.2, "Ag": 25.5, "I": 51.7}}, "structure": {"cell": {"a": 4.796, "b": 16.028, "c": 8.281}, "sites": [["Rb", "4c", 0, 0.3852, 0.25], ["Ag", "4c", 0, 0.1244, 0.25], ["I", "4a", 0, 0, 0], ["I", "4c", 0, 0.7144, 0.25]], "relaxed_in": "r²SCAN+rVV10", "starting_structure": "a calculated one, made by putting other elements into a structure from the Materials Project or the Crystallography Open Database and relaxing it with the learned potential PET-OMat"}, "ground_state": {"method": "r²SCAN+rVV10", "program": "our DFT code", "energy_above_hull_meV_per_atom": 23, "magnetic_order": "none"}, "run_times": {"this_property": ["Our DFT code, r²SCAN+rVV10 single point with Bader charges (8 atoms, 144 k-points): 29 s on 4 vCPUs (Intel Xeon)."]}}